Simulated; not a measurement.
{"formula": "LaAcCr2O8", "space_group": "I-4m2", "property": "Bader charges", "method": {"name": "r²SCAN+U (U = 1 eV on Cr), with Bader's analysis of the density", "program": "our DFT code", "known_error": "In our tests on over 100 crystals, our DFT code's and VASP's mean charges of an element differed by 0.01 e in the median, and by about 0.3 e at most, in perchlorates, where our DFT code's match a calculation with all the electrons."}, "notes": ["A Bader charge is not an oxidation state: in a salt it's usually smaller, and in an alloy it also counts how the atoms share the space.", "Our own script averages the atoms' charges, and gives any maximum of the density on a bond between two like atoms of a non-metal or metalloid to those atoms.", "The values leave out spin–orbit coupling.", "The remaining notes are on the crystal's structure and ground state.", "r²SCAN+U can choose the wrong magnetic order, or give one to a crystal that really has none."], "values": {"mean_charges_e": {"La": 2.26, "Cr": 2.12, "Ac": 2.38, "O": -1.11}, "mean_basin_volumes_Å3": {"La": 18.2, "Cr": 7.8, "Ac": 20.5, "O": 16.5}}, "structure": {"cell": {"a": 7.527, "c": 6.588}, "sites": [["La", "2a", 0, 0, 0], ["Cr", "2b", 0, 0, 0.5], ["Cr", "2c", 0, 0.5, 0.25], ["Ac", "2d", 0, 0.5, 0.75], ["O", "8i", 0.1706, 0, 0.3311], ["O", "8i", 0.325, 0, 0.9134]], "relaxed_in": "r²SCAN+U (U = 1 eV on Cr)", "starting_structure": "a calculated one from the Alexandria database"}, "ground_state": {"method": "r²SCAN+U", "program": "our DFT code", "energy_above_hull_meV_per_atom": 24, "magnetic_order": "ferrimagnetic"}, "notes_on_the_results": {"notes": ["The remaining notes are on the crystal's structure and ground state.", "Its opposed Cr moments are equal, as in an antiferromagnet, and it counts as ferrimagnetic only because no symmetry relates their sites.", "In our tests on oxides of tetravalent or pentavalent Cr, so narrow a gap in r²SCAN with a U was typically a quarter of HSE06's. So it may be several times too narrow, though the only one that we could set against measurement was too wide."]}, "run_times": {"this_property": ["Our DFT code, r²SCAN+U single point with Bader charges (12 atoms, 6×6×6 k-mesh, spin-polarised): 81 s on 4 vCPUs (Intel Xeon)."]}}